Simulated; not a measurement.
{"material": "amorphous SiO₂/largely crystalline HfO₂ with an oxide layer of 75% Ce and 25% Dy", "family": "dipole layers between amorphous silica and largely crystalline hafnia", "design": {"dopant": "Ce", "codopant": "Dy", "share": 25}, "added_cations_1e14_per_cm2": {"Ce": 5.44, "Dy": 1.81}, "method": "Learned potentials made this structure. NEP89 quenched the two films, and PET-MAD relaxed them, and then, with every mass set to 25 u, melted the middle of the stack at 5000 K, held it at 3200 K for 4.5 ps, cooled it to 1400 K in 9 ps and then to 100 K, and relaxed it. r²SCAN in our DFT code at 500 eV (PAW, Γ point, dipole correction) then relaxed it for up to 12 steps, towards 0.12 eV/Å. Atoms tagged 0 stayed where the potentials put them, and those tagged 2 moved as one body. The undoped stacks' and crystalline oxides' values were calculated beforehand in our DFT code, with the same PAW files. A threshold shift is the vacuum step of a blank, which is the same stack with a layer of HfO₂, less this stack's. The learned potential is poor for open 4f shells, so it melted Y in place of Dy, and only the DFT relaxation tells the two apart. There Dy is trivalent, with its 4f electrons held in the core, so their levels are left out of the gap.", "check_against_measurements": "This method missed its check: for six elements, differences between mean shifts were 0.32 V off, where 0.25 was allowed and predicting no change gives 0.44. That supports a large change's direction, and not its size. The other quantities are unchecked. No measured shift was compared for Ce. Measured with Dy alone, in other stacks: about −0.25 V from a 1 nm cap, of which an unknown share reached the interface (Van Elshocht et al., Journal of Vacuum Science and Technology B 27, 209, 2009).", "limits": "There is no silicon channel, gate metal or fixed charge, and the layer was put at the interface by hand. The potentials have no explicit long-range electrostatics. PET-MAD's energies favour large dipoles more than r²SCAN's do, so it probably exaggerates differences between layers. The slab's free faces can set its gap. The melt's height is fixed by an assumed volume for each oxide, which the added thickness mostly repeats.", "note": "This is one small glass. Its step scatters from glass to glass by 0.6 to 1.2 V, depending on the layer, so only the mean of many is a prediction. A state's shares are as our DFT code divides it among the atoms, and another division would give other shares.", "caution": "Some of these results are doubtful; see the notes after them.", "zero_of_the_shifts": "The blank only adds HfO₂ to HfO₂, which should shift nothing, yet its vacuum step lies 0.26 ± 0.05 V from that of the stack with no layer, for an unknown cause. So the zero of these shifts is unsure by about that much, and those from the blank were mostly more negative than the measured ones.", "threshold_shift_of_all_cells_V": {"mean": -0.391, "standard_error": 0.057, "cells": 126, "mean_from_the_stack_with_no_layer": -0.13}, "r2SCAN": {"vacuum_step_hafnia_less_silica_eV": -1.289, "slab_gap_eV": 1.248, "highest_filled_state_shares": {"O": 0.95, "Si": 0.03, "Hf": 0.0, "Ce": 0.0, "Dy": 0.01}, "lowest_empty_state_shares": {"O": 0.03, "Si": 0.0, "Hf": 0.0, "Ce": 0.97, "Dy": 0.0}, "threshold_shift_V": -0.1, "largest_force_left_eV_per_angstrom": 0.099, "dopants": {"Ce": {"effective_coordination_number": 4.84, "oxygen_bond_angstrom": 2.209, "share_of_its_oxygens_on_Si": 0.43, "share_of_its_oxygens_on_Hf": 0.43}, "Dy": {"effective_coordination_number": 5.51, "oxygen_bond_angstrom": 2.281, "share_of_its_oxygens_on_Si": 0.5, "share_of_its_oxygens_on_Hf": 0.5}}, "Si_O_Si_bridges": 40, "oxygens_on_one_Si": 16, "O_O_bonds": 0}, "structure_from_the_learned_potentials": {"cell_angstrom": [10.5, 10.5, 29.0], "elements": "O O O Si O O Si Si O O O O O O Si O O Si Si O O O Si O O Si Si Si Si O O O Si Si O O O O O O O O O Si O Si O O O O O O Si Si Si O Si O Si O Si O O Si O Si Si O O O O O O O Hf O O O Hf O O O Hf O O O O Hf Hf Hf O Hf Hf Hf O Hf Hf O Hf O Hf Hf O O O Hf Hf O O O O O Hf O O O Hf O O O Hf Hf O Hf O Hf Hf O O O O O O O O O Hf O O O O O O O O Ce O Ce O O Ce Dy Dy O O Ce Ce O Ce O O O O O O O O", "tags": "00101011101100111000011000001111010101111000110011001100011111110000110021212221121112122211212111211121221221111212221222212111111222112222121211111111111111111111111", "positions_angstrom": [[1.993, 1.491, 8.623], [4.124, 2.274, 7.226], [2.788, 9.832, 9.793], [9.264, 4.665, 5.702], [8.616, 8.967, 9.75], [5.684, 2.677, 5.195], [4.348, 9.676, 9.263], [7.464, 4.942, 13.381], [8.113, 0.85, 10.013], [8.797, 4.752, 7.257], [8.973, 7.68, 12.009], [1.21, 5.621, 9.167], [2.145, 7.383, 7.686], [10.11, 0.345, 8.379], [7.236, 5.54, 10.396], [3.088, 0.996, 11.873], [3.288, 3.743, 9.433], [0.971, 0.713, 7.616], [4.201, 2.12, 5.62], [4.209, 0.537, 5.258], [8.827, 8.846, 5.712], [9.351, 2.144, 11.913], [8.684, 10.335, 8.947], [0.707, 1.694, 6.333], [6.186, 9.282, 5.691], [2.077, 8.446, 6.454], [9.853, 7.606, 6.022], [4.667, 9.713, 6.079], [10.225, 0.856, 12.395], [8.512, 6.391, 9.867], [0.058, 7.945, 14.005], [6.77, 4.692, 9.067], [0.854, 7.152, 8.651], [8.248, 2.287, 10.718], [7.365, 2.613, 7.326], [5.93, 6.336, 10.824], [4.688, 10.034, 7.668], [0.673, 0.46, 11.128], [3.232, 6.098, 10.748], [0.356, 7.805, 10.052], [4.353, 7.732, 12.322], [10.065, 7.369, 7.648], [2.804, 2.816, 5.048], [7.881, 3.848, 8.243], [5.257, 0.091, 10.217], [2.704, 3.385, 16.925], [1.689, 9.894, 7.058], [1.978, 3.761, 7.324], [1.588, 4.119, 11.346], [2.01, 9.037, 12.248], [3.549, 8.567, 5.778], [7.71, 10.076, 7.715], [4.531, 7.117, 10.844], [2.302, 4.889, 10.121], [2.926, 2.761, 8.193], [8.186, 3.61, 5.029], [1.425, 3.113, 5.939], [4.616, 8.09, 9.55], [9.235, 8.598, 13.327], [5.944, 4.59, 16.448], [9.259, 7.703, 10.432], [8.752, 5.352, 14.259], [3.322, 4.878, 16.698], [2.167, 10.267, 11.252], [9.304, 6.249, 5.285], [7.235, 2.443, 5.703], [7.643, 9.903, 6.104], [7.726, 0.898, 5.413], [8.756, 3.271, 9.51], [6.91, 3.589, 14.125], [0.268, 4.088, 5.368], [0.856, 7.983, 5.47], [8.294, 4.895, 23.919], [9.549, 8.583, 20.207], [1.75, 3.142, 23.543], [6.245, 6.513, 18.683], [8.292, 1.396, 23.914], [0.278, 10.143, 22.157], [9.664, 8.392, 22.444], [6.766, 1.366, 16.948], [3.689, 6.887, 18.202], [0.276, 3.144, 22.155], [5.409, 8.287, 18.468], [9.272, 5.249, 16.96], [1.742, 1.191, 19.624], [3.001, 10.15, 21.959], [4.332, 8.42, 20.301], [1.75, 10.143, 23.545], [1.75, 6.642, 23.538], [7.001, 6.643, 23.546], [3.577, 7.392, 14.971], [2.616, 2.934, 19.875], [4.416, 8.395, 22.441], [2.992, 10.146, 19.874], [3.044, 8.395, 23.911], [8.474, 10.274, 19.865], [9.639, 6.663, 15.471], [5.895, 8.517, 16.45], [6.997, 3.142, 23.543], [4.344, 10.247, 18.345], [8.082, 3.002, 19.912], [10.398, 4.669, 18.553], [0.602, 1.394, 23.971], [5.888, 10.178, 13.528], [3.045, 4.892, 23.909], [9.664, 1.393, 22.443], [2.406, 7.095, 16.551], [5.853, 8.397, 23.971], [5.526, 3.142, 22.153], [0.957, 6.521, 18.335], [9.423, 1.483, 20.392], [1.538, 8.851, 16.958], [5.524, 1.455, 18.528], [3.003, 6.645, 21.955], [4.055, 4.919, 20.106], [5.529, 6.645, 22.156], [4.412, 1.392, 22.443], [0.603, 4.896, 23.969], [6.346, 3.496, 18.877], [8.252, 10.144, 21.96], [7.0, 10.143, 23.543], [9.662, 4.894, 22.444], [8.295, 8.393, 23.917], [5.116, 5.025, 18.285], [0.604, 8.39, 23.97], [2.528, 6.527, 19.892], [0.112, 8.515, 18.414], [1.377, 3.326, 17.874], [2.869, 4.936, 13.633], [4.198, 1.506, 20.325], [9.302, 4.689, 20.21], [8.251, 6.643, 21.961], [0.279, 6.643, 22.149], [5.852, 4.893, 23.968], [6.934, 1.229, 19.899], [3.826, 2.822, 18.062], [4.415, 4.893, 22.439], [5.85, 1.393, 23.97], [2.998, 3.139, 21.956], [3.043, 1.395, 23.919], [1.527, 4.722, 20.022], [8.248, 3.147, 21.959], [1.766, 8.517, 19.767], [5.531, 10.144, 22.15], [4.336, 2.784, 13.369], [0.407, 1.139, 16.076], [9.613, 10.313, 18.116], [4.71, 4.561, 14.584], [0.68, 1.327, 13.641], [9.418, 10.466, 15.424], [7.908, 3.466, 16.303], [2.21, 7.167, 13.185], [5.62, 8.12, 14.155], [9.746, 2.679, 15.607], [9.109, 3.021, 18.204], [7.804, 9.682, 16.498], [2.246, 2.869, 12.969], [6.776, 2.512, 11.322], [5.434, 1.061, 12.134], [1.052, 6.166, 15.489], [6.221, 5.987, 13.683], [8.069, 8.236, 14.439], [9.261, 10.124, 12.803], [7.046, 9.405, 18.698], [7.76, 4.852, 11.788], [2.459, 2.516, 15.61], [9.227, 7.922, 17.011]]}, "structure_after_r2SCAN": {"cell_angstrom": [10.5, 10.5, 29.0], "elements": "O O O Si O O Si Si O O O O O O Si O O Si Si O O O Si O O Si Si Si Si O O O Si Si O O O O O O O O O Si O Si O O O O O O Si Si Si O Si O Si O Si O O Si O Si Si O O O O O O O Hf O O O Hf O O O Hf O O O O Hf Hf Hf O Hf Hf Hf O Hf Hf O Hf O Hf Hf O O O Hf Hf O O O O O Hf O O O Hf O O O Hf Hf O Hf O Hf Hf O O O O O O O O O Hf O O O O O O O O Ce O Ce O O Ce Dy Dy O O Ce Ce O Ce O O O O O O O O", "tags": "00101011101100111000011000001111010101111000110011001100011111110000110021212221121112122211212111211121221221111212221222212111111222112222121211111111111111111111111", "positions_angstrom": [[1.993, 1.491, 8.623], [4.124, 2.274, 7.226], [2.925, 9.87, 9.807], [9.264, 4.665, 5.702], [8.614, 9.04, 9.773], [5.684, 2.677, 5.195], [4.462, 9.685, 9.257], [7.746, 5.102, 13.328], [8.156, 0.926, 10.017], [8.797, 4.752, 7.257], [8.953, 7.764, 11.971], [1.212, 5.632, 9.182], [2.145, 7.383, 7.686], [10.11, 0.345, 8.379], [7.313, 5.558, 10.372], [3.273, 1.168, 11.783], [3.285, 3.758, 9.437], [0.971, 0.713, 7.616], [4.201, 2.12, 5.62], [4.209, 0.537, 5.258], [8.827, 8.846, 5.712], [9.508, 2.236, 11.86], [8.675, 10.384, 8.942], [0.707, 1.694, 6.333], [6.186, 9.282, 5.691], [2.077, 8.446, 6.454], [9.853, 7.606, 6.022], [4.667, 9.713, 6.079], [10.417, 0.975, 12.335], [8.508, 6.475, 9.786], [0.247, 8.068, 13.792], [6.794, 4.685, 9.083], [0.854, 7.152, 8.651], [8.374, 2.366, 10.696], [7.365, 2.613, 7.326], [5.97, 6.252, 10.849], [4.688, 10.034, 7.668], [0.852, 0.557, 11.078], [3.288, 6.182, 10.69], [0.369, 7.846, 10.041], [4.518, 7.795, 12.272], [10.065, 7.369, 7.648], [2.804, 2.816, 5.048], [7.881, 3.848, 8.243], [5.4, 0.101, 10.177], [3.018, 3.666, 16.83], [1.689, 9.894, 7.058], [1.978, 3.761, 7.324], [1.676, 4.24, 11.404], [2.257, 9.237, 12.321], [3.549, 8.567, 5.778], [7.71, 10.076, 7.715], [4.635, 7.132, 10.812], [2.348, 4.95, 10.116], [2.926, 2.761, 8.193], [8.186, 3.61, 5.029], [1.425, 3.113, 5.939], [4.766, 8.101, 9.525], [9.388, 8.714, 13.21], [6.307, 4.821, 16.35], [9.264, 7.758, 10.393], [9.025, 5.517, 14.219], [3.634, 5.154, 16.571], [2.35, 10.396, 11.245], [9.304, 6.249, 5.285], [7.235, 2.443, 5.703], [7.643, 9.903, 6.104], [7.726, 0.898, 5.413], [8.848, 3.318, 9.46], [7.226, 3.729, 14.066], [0.268, 4.088, 5.368], [0.856, 7.983, 5.47], [8.659, 5.22, 23.8], [9.906, 8.909, 20.089], [2.115, 3.468, 23.424], [6.603, 6.801, 18.566], [8.657, 1.721, 23.795], [0.644, 10.469, 22.038], [10.03, 8.718, 22.325], [7.102, 1.649, 16.83], [4.035, 7.183, 18.088], [0.642, 3.47, 22.036], [5.756, 8.576, 18.384], [9.6, 5.523, 16.862], [2.11, 1.506, 19.511], [3.366, 10.476, 21.84], [4.687, 8.737, 20.188], [2.116, 10.469, 23.426], [2.116, 6.967, 23.42], [7.366, 6.968, 23.428], [3.83, 7.679, 14.895], [2.973, 3.259, 19.772], [4.782, 8.72, 22.322], [3.346, 10.46, 19.761], [3.41, 8.721, 23.792], [8.837, 10.6, 19.735], [9.904, 6.914, 15.387], [6.177, 8.777, 16.357], [7.363, 3.468, 23.424], [4.698, 10.552, 18.233], [8.411, 3.319, 19.815], [10.73, 4.962, 18.459], [0.967, 1.72, 23.852], [6.153, 10.283, 13.503], [3.41, 5.218, 23.79], [10.03, 1.719, 22.324], [2.702, 7.385, 16.479], [6.219, 8.722, 23.852], [5.892, 3.468, 22.034], [1.294, 6.818, 18.212], [9.774, 1.804, 20.269], [1.846, 9.171, 16.834], [5.87, 1.763, 18.421], [3.368, 6.97, 21.836], [4.394, 5.221, 19.975], [5.894, 6.97, 22.038], [4.777, 1.718, 22.324], [0.969, 5.221, 23.85], [6.664, 3.795, 18.805], [8.618, 10.469, 21.841], [7.365, 10.469, 23.424], [10.028, 5.219, 22.325], [8.66, 8.719, 23.798], [5.466, 5.324, 18.159], [0.969, 8.716, 23.851], [2.873, 6.834, 19.792], [0.427, 8.798, 18.303], [1.718, 3.631, 17.796], [3.227, 5.075, 13.54], [4.563, 1.828, 20.204], [9.642, 5.008, 20.103], [8.616, 6.969, 21.842], [0.644, 6.968, 22.03], [6.218, 5.219, 23.849], [7.293, 1.528, 19.771], [4.17, 3.109, 17.925], [4.781, 5.218, 22.32], [6.216, 1.718, 23.851], [3.363, 3.464, 21.837], [3.409, 1.72, 23.8], [1.866, 5.041, 19.925], [8.614, 3.472, 21.84], [2.123, 8.83, 19.62], [5.896, 10.47, 22.032], [4.594, 2.841, 13.339], [0.741, 1.277, 16.022], [9.99, 10.623, 17.987], [5.028, 4.614, 14.495], [0.9, 1.448, 13.561], [9.668, 10.747, 15.309], [8.289, 3.715, 16.18], [2.424, 7.31, 13.185], [5.841, 8.25, 14.081], [10.179, 2.91, 15.576], [9.434, 3.332, 18.113], [8.046, 9.945, 16.352], [2.484, 2.999, 12.938], [6.918, 2.655, 11.312], [5.627, 1.121, 12.059], [1.356, 6.495, 15.36], [6.493, 6.124, 13.636], [8.316, 8.395, 14.423], [9.436, 10.241, 12.71], [7.399, 9.693, 18.572], [7.994, 4.955, 11.739], [2.769, 2.769, 15.528], [9.541, 8.216, 16.899]]}, "notes_on_the_results": {"known_limit": "Where our DFT code holds a lanthanide's 4f shell in the core, it uses pslibrary's PAW files with an added f projector. That projector was set by agreement with VASP, so a repeat in VASP isn't wholly independent. "}, "run_times": ["melt and quench of 2 cells with the learned potential PET-MAD, 64 runs (167 atoms): 2,269 to 6,037 s each on 4 vCPUs (AMD EPYC, Intel Xeon).", "r²SCAN relaxation in our DFT code, 127 runs (167 atoms): 453 to 4,989 s each on 16 vCPUs (AMD EPYC, Intel Xeon).", "HSE06 single point in our DFT code, 4 runs (167 atoms): 740 to 1,771 s each on 16 vCPUs (Intel Xeon).", "r²SCAN relaxation in our DFT code, with no result as it passed its time limit: 21,604 s on 16 vCPUs (Intel Xeon)."]}